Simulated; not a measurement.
{"film": "HfSi", "face": "HfSi(210)", "precursor": "Hf(N(CH3)2)4", "co_reactants": ["SiHCl3", "H2"], "about": "A calculated cycle of thermal atomic layer deposition (ALD), in growth on one face of the film itself, so it says nothing of nucleation on another material. Its values are calculated, and use a measurement only where they say so. The precursor and the process may never have been tried, and volatility wasn't calculated. * marks an adsorbed species, (g) a gas and (s) a solid. Formulas show which atoms are joined, and no multiple bonds.", "caveat": "In rev-vdW-DF2's tests of this slab with Cl, CO and an adatom, a finer k-mesh than the energies' moved an energy of adsorption by up to 0.004 eV (0.2%), a wider cell (where the site was the same) by 0.009 eV (0.5%), and more held layers by 0.07 eV (4.1%), where the percentages are of those energies' mean size.", "series": ["Thermal ALD on HfSi(210) with SiHCl3 and then H2, in which the metal's precursor changes", "Thermal ALD on HfSi(210) from Hf(N(CH3)2)4, in which the co-reactant changes", "Thermal ALD from Hf(N(CH3)2)4 and SiHCl3 and then H2, in which the film or its face changes"], "conditions": "Hf(N(CH3)2)4 at 10 Pa for 2 s, then SiHCl3 at 100 Pa for 10 s, then H2 at 100 Pa for 10 s, each followed by 5 s in vacuum.", "method": {"slab": "The slab was cut from the crystal at rev-vdW-DF2's lattice (a = 6.878, b = 3.778, c = 5.234 Å), and is 6.0 Å thick, with its lowest 42% of atoms held and Si outermost. In rev-vdW-DF2 it had the lowest surface energy of 39 endings of 9 low-index faces that aren't polar, each in its smallest cell, at chemical potentials midway between those of the film's equilibria with its two neighbouring solids.", "dft": "Plane-wave PAW DFT in our DFT code. Each adsorbed fragment and each step was calculated alone on a slab about 11 to 14 Å wide. Learned potentials proposed poses and paths, and rev-vdW-DF2 gave the structures and the adsorbates' harmonic vibrations. r²SCAN+rVV10, optB88-vdW and RPBE are single points on those. optB88-vdW is close kin to rev-vdW-DF2, so their agreement shows little. RPBE has no dispersion, and can leave a molecule unbound on those structures, which acts as a false barrier to its landing, so its kinetics means little for bulky precursors.", "network": "The steps were listed by rule: the loss of each ligand, the scissions of small fragments, chosen transfers of H and of ligands, and the ways to volatile products. A step outside that list may be faster. A metal complex or silane that any of our cycles doses is taken only in the pose in which it lands, even where a step makes it on the face. Some have a form that is lower by 0.2 to about 2 eV, so such a step can be far too slow. A larger ligand breaks down only by the one or two routes that a rough search with the learned potential PET-MAD found easiest, and takes H in one order. That choice matters: for one Ru precursor, adding other cycles' carbon fragments cut the growth 7 to 600 times, and the precursor's own deposition thousands of times.", "rates": "Harmonic transition-state theory, on the adsorbates' own modes less a saddle's lowest, with those under 50 cm⁻¹ raised to that, and ideal gases with their full entropy. There's no tunnelling, and equivalent paths count once. Diffusion and a molecule's landing in its adsorbed state are assumed to have no barrier. An atom joins or leaves a solid, with no barrier, as a bare adatom. On a flat face a lone one usually lies well above the solid, so the last ligand may leave more easily at a real step or island. A metal atom can also do so with one of the face's O, as at a kink, and in a further run with one halogen. Either can give etching, which may or may not be real. Where DFT's layers of a compound film's own elements, or of Al or Zn, gather into islands, atoms also pass straight between those and the solids, which can speed etching as well as growth, though a step's values are a lone adatom's. Other atoms first have to leave theirs.", "simulation": "Our own mean-field rate equations, with 15 sites a nm² and nothing fitted to measurements, ran from the clean face for up to 100 cycles. Residues can go on building up for thousands, so even a growth that isn't marked as still changing may later fall, or stop. By-products never return, one with a metal, Si or B but no C or H leaves no faster than its vapour pressure in that functional allows (where it isn't also a reactant, and the calculated solids and 100 Pa of O2 can make it up; RPBE's is often many powers of ten above the others', and can give false etching), and the face keeps its structure. In a cycle, residues stay on top and block the face, and a solid that their chemical potentials favour is only noted. The precursor was also run by itself, on the steps that all its cycles on this face share, and once more with its metal's carbides, nitrides, oxides and phosphides free to grow and one atomic layer of the film within reach. Any carbon of its own can also become graphite, with no barrier, in a third such run, and in no other. In those three its own O, and its N except on a nitride, are crowded as its other fragments are. No other solid has a surface of its own, so the model can miss the growth of an oxide that ends a real window. The cycles ended sooner only where they repeated exactly, or were very slow to integrate. Any others are marked as still changing if their deposit varied by over 5% plus 0.005 atoms a nm² in the last 30, unless they swing. A swing's mean can depend on the time steps. The metal and each calculated compound of the film's two elements can grow, with no barrier to nucleation or to mixing, though a bare metal atom reaches a compound only through its pure solid, and one atomic layer of the earlier film can react in each cycle, or in the whole of a reactant's run by itself. Many windows rest on that depth. Si or B that nothing takes up stays adsorbed, so its dose limits itself by assumption. Bare foreign adatoms that are under 1e-20 a site name no solid, unless the face also holds islands of them, or bare carbon chains.", "crowding": "A fragment's binding weakens as in DFT's layers of it, or of one with the same two or more atoms other than H, and steeply beyond the densest, which a small cell can make too sharp for a large ligand. Any other, and NH3, is raised by the layer's spreading pressure times its van der Waals footprint, and if it's volatile by at most its binding. Any attraction in DFT's layers is left out, unless single atoms gather into islands. A gas with a calculated vapour pressure counts as volatile above 1e-4 Pa, a sharp switch that can itself start or stop the growth. Only this cycle's own layers lend their curves, so another cycle on this face may crowd the same fragment differently. A molecule that may lie on top of the layer takes almost no room, so one that evaporates slowly can pile up past a layer. A metal complex's saddle is raised as its reactants are, and any other by the mean of its two sides. There are no hydrogen bonds between unlike species, so NH3 and H2O are hindered too much. In 5678 of our rev-vdW-DF2 calculations of a fragment or a saddle in a layer of another, made after this rule was chosen, the mean rise was 0.52 eV, and 0.80 eV by this rule, whose mean error was 0.50 eV (77% of the rises' mean size). 40% of those layers were of O, CO, Cl or F, and 75% on pure metals. A full layer can jam, since a step's products need their whole size in it, which can give a false lack of growth. Growth can be very sensitive to those sizes: making one residue 7% smaller cut one cycle's a hundredfold, and giving fragments that differ only in H their own sizes, in place of one, moved some onsets by over 200 K, in several functionals alike. The model also assumes that H crowds only H, that bare metal atoms crowd only each other, that a co-reactant's own O, N, halogen, Si, B, Al or Zn species crowd only each other (but for O beside a halide or oxide precursor), and that all the rest crowd each other. In DFT's layers those groups do crowd each other. The assumption stands in for a real layer's defects and for reactions on top of it, so the groups' amounts can add up to more than a real face holds. One further run has a single group. Where a layer was calculated in two cells, and its lone fragment binds more strongly in the wider one than in the narrower, that gain is left out, as is any smaller repulsion."}, "checks_against_measurements": ["This model missed our pass mark against published processes (70% of each outcome right, and temperatures within 50 K, better than guessing their median and 75% in order). So did an earlier version, whose cases guided its changes. It ran at its own doses, on flat faces, and is fitted to no case, but wasn't built blind to any. Growth counted, self-limited or not, at any temperature that the paper tried, unless one foreign solid stayed favoured. The figures are rev-vdW-DF2's. Its new cases are too few for a pass. Of 6 processes that grew the metal, it grew it in 3, but all of those are just old cases with one more dose. In 6 that grew an oxide or a nitride, it grew no metal, but nothing else either. For 7 precursors, its temperatures of decomposition were a mean 219 K from the published ones (42% of the absolute temperature; +162 K with its sign), or 120 K (23%; +40 K) if their carbon can become graphite, against 85 K for guessing their median. Many of the published ones are only upper bounds, and one is disputed. On the old cases, which are no test of the changes, it grew the metal in 19 of the 24 that did (RPBE in 4, and rev-vdW-DF2 in 2 if every adsorbate crowds every other), and wrongly in 3 of the 11 that didn't. It was off by 78 K (16%; +58 K) in 18 lowest reported temperatures of growth, against 47 K for guessing, and by 267 K (50%; +255 K) in 8 of decomposition, or 126 K (24%; +37 K) with graphite, against 86 K. Temperatures outside 50 to 650 °C count as those ends, and without graphite 9 of the 15 precursors didn't decompose below 650 °C. Most of the processes that grew the metal burn the ligands of Ru, Rh or Ir, and none confirms the model's growth from a chloride, or of a silicide or an aluminide.", "The model also missed our pass mark on published processes for Co, Cu, Ni, Pt, W and four nitrides, with no silicide or aluminide among them. They were listed beforehand, but the model was then changed after runs on closely related cycles, and a few weren't calculated. In rev-vdW-DF2 it grew the metal in 13 of 15 that did (7 if every adsorbate crowds every other, and 4 in RPBE), though two of those were only a Cu precursor's own decomposition. The count stayed at 13 until more of nitrogen's steps were added, which made it 14, but that came after these results had been seen, so the gain is no test. It grew the metal in just 2 of 12 more that had been set aside as poorer tests. It grew a conducting nitride in 2 of 10 that did, and only from 450 °C. Of 28 that gave an oxide, another nitride or nothing, it wrongly grew the conductor in 11 (4 with that crowding), and nothing in 14. With O₂ or O₃ as the only co-reactant, all 12 processes of Co, Cu, Ni and W really gave oxides, but it gave the metal in 7. It was off by a mean 122 K (23% of the absolute temperature; +89 K with its sign) in 11 lowest reported temperatures of growth, most of all on the nitrides, against 79 K for guessing their median. In 11 temperatures of decomposition, many only bounds and none on Cu or Ni, it was off by 264 K (51%; +264 K), or 135 K (26%; +84 K) with graphite, against 66 K. Those figures count as 650 °C the 2 that didn't grow below that, and the 7 that didn't decompose (1 with graphite).", "Against the tabulated enthalpies of 26 whole reactions of 12 precursors (halides, carbonyls and RuO₄), for each molecule of precursor, the mean absolute error was 1.57 eV (47% of the mean size) in rev-vdW-DF2, 1.59 (47%) in r²SCAN+rVV10, 1.94 (57%) in optB88-vdW and 1.76 (52%) in RPBE. Every one was too far uphill in every method, so the methods' spread doesn't show this error. VASP repeated three of them in all but RPBE, and was a further 0.05 to 0.36 eV uphill (2% to 13% of the error). In rev-vdW-DF2, 93 differences between them of over 0.3 eV (5.1 on average) were 15% off, and 95% had the right sign. So rev-vdW-DF2 missed our pass mark (0.5 eV and 15%). For 3 that burn two precursors' ligands, the mean absolute error was 5.53 eV (8.9% of the mean size) in rev-vdW-DF2, 4.46 (7.1%) in r²SCAN+rVV10, 5.67 (9.1%) in optB88-vdW and 4.88 (7.8%) in RPBE. So rev-vdW-DF2 missed our pass mark (the same).", "Against 15 barriers of small molecules on Ru, Rh, Ir and NiAl, derived from measurements (three are those of functionals that match molecular beams, one of them RPBE), the mean absolute error was 0.41 eV (46% of the mean size) in rev-vdW-DF2, 0.50 (55%) in r²SCAN+rVV10, 0.35 (39%) in optB88-vdW and 0.16 (18%) in RPBE. On average rev-vdW-DF2 put the 7 from the gas 0.56 eV (77%) too low, the 5 splittings on the surface 0.29 eV (31%) too low and the 3 recombinations 0.28 eV (22%) too high. In rev-vdW-DF2, 29 differences between them of over 0.2 eV (0.87 on average) were 58% off, and 86% had the right sign. So rev-vdW-DF2 missed our pass mark (0.2 eV and 25%, with differences under 50% off and 85% right in sign). RPBE met it. Trends between faces are barely tested. No measured case had a halogen, a precursor or a large ligand, or was on Mo or a silicide.", "Against 9 binding energies of H, O and small molecules on Ru, Rh and Ir, derived from measurements, the mean absolute error was 0.33 eV (29% of the mean size) in rev-vdW-DF2, 0.49 (43%) in r²SCAN+rVV10, 0.33 (29%) in optB88-vdW and 0.29 (25%) in RPBE. In rev-vdW-DF2, all of them were too strong. RPBE's error is mostly that of NH₃ and two alkanes, which it binds too weakly or not at all. In rev-vdW-DF2, 7 differences between them of over 0.2 eV (0.61 on average) were 25% off, and 100% had the right sign. So rev-vdW-DF2 missed our pass mark (0.2 eV and 25%, with differences under 50% off and 85% right in sign). Trends between faces are barely tested. No measured case had a halogen, a precursor or a large ligand, or was on Mo or a compound."], "this_network": {"fragments": 76, "steps": {"with a saddle": 113, "with no saddle on their lowest proposed path": 1, "with an estimated top": 2, "dropped, since a fragment of theirs falls apart by itself": 2, "left out for want of a value": 1}, "layers": 18, "left_out": ["SiCl* + H* → HCl* + Si*"]}, "how_steps_are_given": "Each functional's list is the reaction energy and the barrier (electronic, in eV), and log10 of the rate constant per second at 200, 300 and 400 °C. All are for the bare face, and count from reactants that lie apart, so crowding changes them. A rate is the constant times each reactant's coverage, and a landing's is for one site at its dose's pressure. The bonds and the prefactor are rev-vdW-DF2's, and the prefactor goes with the electronic barrier at 300 °C. The lists of fastest steps rank only scissions, chosen transfers and desorption, and not additions or most other reverse steps, which may be faster.", "cycle": {"simulation": "rev-vdW-DF2's at 375 °C", "outcome": "self-limited growth, with solid HfN favoured", "its last cycle's balance for each Hf atom, to two figures, without traces but with side reactions, which an endless supply of gas can make huge": "Hf(N(CH3)2)4(g) + 14000 SiHCl3(g) → 0.011 Hf5Si4(s) + 0.94 HfSi(s) + 0.56 SiCl4(g) + 0.047 SiH2Cl2(g) + 3 CH3NCH2(g) + 14000 SiCl2(g) + 0.31 C2H4(g) + 0.099 C2H2(g) + 0.97 HCN(g) + 2.4 H2(g) + 0.16 CH4(g) + 14000 HCl(g)", "route": "One closed route along that cycle's net flows, for one unit of HfSi. Others run beside it, so its net reaction needn't be the balance. On balance this route takes up no H2.", "net": {"reaction": "Hf(N(CH3)2)4(g) + SiHCl3(g) → HfSi(s) + 4 CH3NCH2(g) + H2(g) + 3 HCl(g)", "electronic energy, and free energy at 200, 300 and 400 °C with each gas at 1 bar, in eV": {"rev-vdW-DF2": [7.29, 2.63, 1.81, 0.98], "r²SCAN+rVV10": [7.94, 3.29, 2.46, 1.63], "optB88-vdW": [7.68, 3.02, 2.19, 1.36], "RPBE": [6.32, 1.67, 0.84, 0.01]}, "agreement": "The functionals agree on the sign at 300 °C, where they differ by up to 1.62 eV, or 89% of its mean size."}, "doses": [{"dose": "Hf(N(CH3)2)4", "sum": "4 HfSi(s) + Hf(N(CH3)2)4(g) → Hf5Si4(s) + 4 CH3NCH2(g) + 2 H2(g)", "steps": [{"step": "Hf(N(CH3)2)4(g) → Hf(N(CH3)2)4*", "rev-vdW-DF2": [-2.79, 0.0, 3.6, 3.6, 3.6], "r²SCAN+rVV10": [-3.09, 0.0, 3.6, 3.6, 3.6], "optB88-vdW": [-2.88, 0.0, 3.6, 3.6, 3.6], "RPBE": [0.2, 0.2, -10.2, -9.6, -9.1]}, {"step": "Hf(N(CH3)2)4* → Hf(N(CH3)2)3* + N(CH3)2*", "rev-vdW-DF2": [-0.46, 8.5, 9.3, 9.9], "r²SCAN+rVV10": [-0.4, 0.48, 8.0, 8.9, 9.5], "optB88-vdW": [-0.47, 8.5, 9.3, 9.8], "RPBE": [-1.03, 0.25, 10.5, 11.0, 11.3], "bonds_at_the_saddle": "Hf–N 3.17 Å", "log10_prefactor": 13.1}, {"step": "Hf(N(CH3)2)3* → Hf(N(CH3)2)2* + N(CH3)2*", "rev-vdW-DF2": [0.84, 1.38, -0.5, 2.0, 3.8], "r²SCAN+rVV10": [0.99, 1.57, -2.6, 0.3, 2.4], "optB88-vdW": [0.89, 1.34, -0.1, 2.4, 4.1], "RPBE": [0.78, 1.11, 2.3, 4.4, 5.8], "bonds_at_the_saddle": "Hf–N 3.79 Å", "log10_prefactor": 14.1}, {"step": "Hf(N(CH3)2)2* → Hf(CH3NCH2)(N(CH3)2)* + H*", "rev-vdW-DF2": [0.06, 0.65, 7.2, 8.2, 8.9], "r²SCAN+rVV10": [0.03, 0.69, 6.7, 7.8, 8.5], "optB88-vdW": [0.06, 0.69, 6.8, 7.8, 8.6], "RPBE": [0.14, 0.75, 6.1, 7.3, 8.1], "bonds_at_the_saddle": "C–H 1.56 Å", "log10_prefactor": 13.9}, {"step": "Hf(CH3NCH2)(N(CH3)2)* → Hf(N(CH3)2)* + CH3NCH2*", "rev-vdW-DF2": [1.18, 1.65, -3.5, -0.4, 1.8], "r²SCAN+rVV10": [1.4, 1.91, -6.2, -2.7, -0.2], "optB88-vdW": [1.33, 1.68, -3.8, -0.6, 1.6], "RPBE": [1.46, 1.46, -3.0, -0.3, 1.7], "bonds_at_the_saddle": "Hf–N 3.72 Å", "log10_prefactor": 14.1}, {"step": "Hf(N(CH3)2)* → Hf(CH3NCH2)* + H*", "rev-vdW-DF2": [0.21, 0.85, 6.1, 7.5, 8.5], "r²SCAN+rVV10": [0.22, 0.9, 5.6, 7.1, 8.1], "optB88-vdW": [0.23, 0.85, 6.2, 7.6, 8.5], "RPBE": [0.03, 0.59, 8.9, 9.8, 10.5], "bonds_at_the_saddle": "C–H 1.64 Å", "log10_prefactor": 15.0}, {"step": "Hf(CH3NCH2)* → Hf* + CH3NCH2*", "rev-vdW-DF2": [1.04, 1.27, -1.5, 0.9, 2.5], "r²SCAN+rVV10": [1.3, 1.51, -4.0, -1.3, 0.7], "optB88-vdW": [1.11, 1.31, -2.0, 0.5, 2.2], "RPBE": [1.51, 1.75, -6.6, -3.4, -1.1], "bonds_at_the_saddle": "Hf–N 3.95 Å", "log10_prefactor": 12.0}, {"step": "N(CH3)2* → CH3NCH2* + H*", "times": "2", "rev-vdW-DF2": [0.18, 0.87, 4.3, 5.6, 6.6], "r²SCAN+rVV10": [0.19, 0.95, 3.5, 5.0, 6.0], "optB88-vdW": [0.33, 0.95, 3.4, 4.9, 6.0], "RPBE": [0.66, 1.19, 0.9, 2.8, 4.2], "bonds_at_the_saddle": "C–H 1.74 Å", "log10_prefactor": 13.3}, {"step": "CH3NCH2* → CH3NCH2(g)", "times": "4", "rev-vdW-DF2": [1.7, 1.7, 0.5, 3.5, 5.6], "r²SCAN+rVV10": [1.79, 1.79, -0.5, 2.7, 4.9], "optB88-vdW": [1.64, 1.64, 1.0, 4.0, 6.0], "RPBE": [0.64, 0.64, 11.8, 12.8, 13.1], "log10_prefactor": 18.4}, {"step": "2 H* → H2*", "times": "2", "rev-vdW-DF2": [0.09, 0.67, 6.5, 7.7, 8.6], "r²SCAN+rVV10": [0.1, 0.71, 6.1, 7.4, 8.3], "optB88-vdW": [0.05, 0.66, 6.6, 7.8, 8.6], "RPBE": [-0.03, 0.62, 7.1, 8.2, 9.0], "bonds_at_the_saddle": "H–H 1.29 Å", "log10_prefactor": 13.6}, {"step": "H2* → H2(g)", "times": "2", "rev-vdW-DF2": [0.38, 0.38, 11.0, 11.6, 11.9], "r²SCAN+rVV10": [10.4, 11.1, 11.5], "optB88-vdW": [0.37, 0.37, 11.2, 11.7, 12.1], "RPBE": [0.18, 0.18, 13.0, 13.1, 13.1], "log10_prefactor": 14.9}, {"step": "Hf* → Hf(s)", "reaction_energy_eV": {"rev-vdW-DF2": -1.46, "r²SCAN+rVV10": -1.71, "optB88-vdW": -1.49, "RPBE": -1.51}}, {"step": "5 HfSi(s) → Hf5Si4(s) + Si*", "times": "4/5", "reaction_energy_eV": {"rev-vdW-DF2": 1.03, "r²SCAN+rVV10": 1.21, "optB88-vdW": 0.96, "RPBE": 1.03}}, {"step": "1/2 Hf(s) + Si* → 1/2 HfSi2(s)", "times": "2", "reaction_energy_eV": {"rev-vdW-DF2": -0.97, "r²SCAN+rVV10": -1.07, "optB88-vdW": -0.96, "RPBE": -0.96}}, {"step": "5/6 HfSi2(s) → 1/6 Hf5Si4(s) + Si*", "times": "6/5", "reaction_energy_eV": {"rev-vdW-DF2": 0.35, "r²SCAN+rVV10": 0.36, "optB88-vdW": 0.34, "RPBE": 0.33}}]}, {"dose": "SiHCl3", "sum": "Hf5Si4(s) + SiHCl3(g) → 5 HfSi(s) + HCl(g) + 2 Cl*", "steps": [{"step": "SiHCl3(g) → SiHCl3*", "rev-vdW-DF2": [-1.71, 0.0, 4.8, 4.8, 4.8], "r²SCAN+rVV10": [-1.72, 0.0, 4.8, 4.8, 4.8], "optB88-vdW": [-1.68, 0.0, 4.8, 4.8, 4.8], "RPBE": [-0.52, 0.0, 4.8, 4.8, 4.8]}, {"step": "SiHCl3* → SiCl3* + H*", "rev-vdW-DF2": [-0.38, 0.01, 12.6, 12.6, 12.6], "r²SCAN+rVV10": [-0.31, 0.02, 12.5, 12.5, 12.5], "optB88-vdW": [-0.41, 0.01, 12.6, 12.6, 12.6], "RPBE": [-0.37, 0.01, 12.6, 12.6, 12.6], "bonds_at_the_saddle": "Si–H 1.78 Å", "log10_prefactor": 12.7}, {"step": "SiCl3* → SiCl2* + Cl*", "rev-vdW-DF2": [-0.35, 0.08, 12.0, 12.1, 12.2], "r²SCAN+rVV10": [-0.3, 0.12, 11.6, 11.8, 12.0], "optB88-vdW": [-0.35, 0.07, 12.1, 12.2, 12.3], "RPBE": [-0.27, 0.07, 12.1, 12.3, 12.3], "bonds_at_the_saddle": "Si–Cl 2.87 Å", "log10_prefactor": 12.8}, {"step": "SiCl2* → SiCl* + Cl*", "rev-vdW-DF2": [-0.29, 0.1, 11.8, 12.0, 12.1], "r²SCAN+rVV10": [-0.3, 0.17, 11.0, 11.3, 11.5], "optB88-vdW": [-0.36, 0.06, 12.1, 12.3, 12.4], "RPBE": [-0.42, 0.11, 11.7, 11.9, 12.0], "bonds_at_the_saddle": "Si–Cl 2.88 Å", "log10_prefactor": 12.8}, {"step": "SiCl* → Cl* + Si*", "rev-vdW-DF2": [-0.46, 0.15, 11.3, 11.6, 11.8], "r²SCAN+rVV10": [-0.58, 0.17, 11.1, 11.4, 11.6], "optB88-vdW": [0.18, 11.0, 11.3, 11.5], "RPBE": [-0.55, 0.18, 10.9, 11.3, 11.5], "bonds_at_the_saddle": "Si–Cl 2.59 Å", "log10_prefactor": 12.9}, {"step": "Hf5Si4(s) + Si* → 5 HfSi(s)", "reaction_energy_eV": {"rev-vdW-DF2": -1.03, "r²SCAN+rVV10": -1.21, "optB88-vdW": -0.96, "RPBE": -1.03}}, {"step": "Cl* + H* → HCl(g)", "note": "No minimum was found for HCl*, whose pieces stand for it.", "rev-vdW-DF2": [1.99, 1.99, -5.9, -2.2, 0.3], "r²SCAN+rVV10": [2.1, 2.1, -7.0, -3.1, -0.4], "optB88-vdW": [2.07, 2.07, -6.7, -2.9, -0.2], "RPBE": [1.53, 1.53, -0.9, 1.9, 3.8], "log10_prefactor": 15.3}]}, {"dose": "H2", "sum": "H2(g) + 2 Cl* → 2 HCl(g)", "steps": [{"step": "H2(g) → H2*", "rev-vdW-DF2": [-0.38, 0.0, 5.8, 5.7, 5.7], "r²SCAN+rVV10": [0.0, 5.8, 5.7, 5.7], "optB88-vdW": [-0.37, 0.0, 5.8, 5.7, 5.7], "RPBE": [-0.18, 0.0, 5.5, 5.4, 5.4]}, {"step": "H2* → 2 H*", "rev-vdW-DF2": [-0.09, 0.58, 7.4, 8.3, 8.9], "r²SCAN+rVV10": [-0.1, 0.61, 7.2, 8.1, 8.7], "optB88-vdW": [-0.05, 0.62, 7.1, 8.0, 8.7], "RPBE": [0.03, 0.65, 6.7, 7.7, 8.4], "bonds_at_the_saddle": "H–H 1.29 Å", "log10_prefactor": 13.4}, {"step": "Cl* + H* → HCl(g)", "times": "2", "values": "as above"}]}]}, "competing_reactions": {"fastest_steps_of_each_reactant_and_ligand": {"Hf(N(CH3)2)4*": [{"step": "Hf(N(CH3)2)4* → Hf(N(CH3)2)3* + N(CH3)2*", "values": "as above"}, {"step": "Hf(N(CH3)2)4* → Hf(CH3NCH2)(N(CH3)2)3* + H*", "rev-vdW-DF2": [-0.2, 0.86, 5.5, 6.8, 7.8], "r²SCAN+rVV10": [-0.17, 0.94, 4.6, 6.1, 7.1], "optB88-vdW": [-0.14, 0.92, 4.9, 6.3, 7.3], "RPBE": [-0.02, 0.94, 4.7, 6.1, 7.2], "bonds_at_the_saddle": "C–H 1.65 Å", "log10_prefactor": 14.4}, {"step": "Hf(N(CH3)2)4* + H* → Hf(N(CH3)2)3* + HN(CH3)2*", "note": "Its top is the highest of several saddles.", "rev-vdW-DF2": [-0.87, 1.03, 2.1, 4.0, 5.4], "r²SCAN+rVV10": [-0.91, 1.09, 1.5, 3.6, 5.0], "optB88-vdW": [-0.85, 1.07, 1.7, 3.7, 5.1], "RPBE": [-1.49, 0.96, 2.8, 4.6, 5.9], "bonds_at_the_saddle": "Hf–N 2.37 Å, N–H 1.42 Å", "log10_prefactor": 13.1}, {"step": "Hf(N(CH3)2)4* → Hf(N(CH3)2)4(g)", "rev-vdW-DF2": [2.79, 2.79, -5.1, -0.1, 3.4], "r²SCAN+rVV10": [3.09, 3.09, -8.2, -2.7, 1.2], "optB88-vdW": [2.88, 2.88, -6.0, -0.8, 2.8], "RPBE": [-0.2, 0.0, 13.0, 13.1, 13.1], "log10_prefactor": 24.5}], "SiHCl3*": [{"step": "SiHCl3* → SiCl3* + H*", "values": "as above"}, {"step": "SiHCl3* → SiHCl2* + Cl*", "rev-vdW-DF2": [-0.91, 0.09, 11.4, 11.5, 11.7], "r²SCAN+rVV10": [-0.88, 0.16, 10.6, 10.9, 11.1], "optB88-vdW": [-1.02, 0.05, 11.8, 11.9, 12.0], "RPBE": [-0.94, 0.07, 11.5, 11.7, 11.8], "bonds_at_the_saddle": "Si–Cl 2.90 Å", "log10_prefactor": 12.3}, {"step": "SiHCl3* → SiHCl3(g)", "rev-vdW-DF2": [1.71, 1.71, -1.2, 1.9, 4.0], "r²SCAN+rVV10": [1.72, 1.72, -1.2, 1.8, 4.0], "optB88-vdW": [1.68, 1.68, -0.9, 2.1, 4.2], "RPBE": [0.52, 0.52, 11.5, 12.4, 12.9], "log10_prefactor": 16.9}], "H2*": [{"step": "H2* → H2(g)", "values": "as above"}, {"step": "H2* → 2 H*", "values": "as above"}], "N(CH3)2*": [{"step": "N(CH3)2* → CH3NCH2* + H*", "values": "as above"}]}, "the_precursor_alone": {"about": "One dose and purge of the precursor on the clean face at 400 °C, in rev-vdW-DF2's simulation.", "gases_given_off_less_taken_up_per_nm2": {"H2(g)": 16, "CH3NCH2(g)": 8.3, "Hf(N(CH3)2)4(g)": -3.2, "HCN(g)": 2.5, "HN(CH3)2(g)": 0.074, "C2H2(g)": 0.025}, "left_on_each_nm2": {"C2*": 3.3, "N*": 2.1}, "one_of_its_routes": "2 HfSi(s) + Hf(N(CH3)2)4(g) → Hf3Si2(s) + 4 CH3NCH2(g) + 2 H2(g)", "steps": [{"step": "Hf(N(CH3)2)4(g) → Hf(N(CH3)2)4*", "values": "as above"}, {"step": "Hf(N(CH3)2)4* → Hf(N(CH3)2)3* + N(CH3)2*", "values": "as above"}, {"step": "Hf(N(CH3)2)3* → Hf(N(CH3)2)2* + N(CH3)2*", "values": "as above"}, {"step": "Hf(N(CH3)2)2* → Hf(CH3NCH2)(N(CH3)2)* + H*", "values": "as above"}, {"step": "Hf(CH3NCH2)(N(CH3)2)* → Hf(N(CH3)2)* + CH3NCH2*", "values": "as above"}, {"step": "Hf(N(CH3)2)* → Hf(CH3NCH2)* + H*", "values": "as above"}, {"step": "Hf(CH3NCH2)* → Hf* + CH3NCH2*", "values": "as above"}, {"step": "N(CH3)2* → CH3NCH2* + H*", "times": "2", "values": "as above"}, {"step": "CH3NCH2* → CH3NCH2(g)", "times": "4", "values": "as above"}, {"step": "2 H* → H2*", "times": "2", "values": "as above"}, {"step": "H2* → H2(g)", "times": "2", "values": "as above"}, {"step": "Hf* → Hf(s)", "values": "as above"}, {"step": "3 HfSi(s) → Hf3Si2(s) + Si*", "times": "2/3", "reaction_energy_eV": {"rev-vdW-DF2": 1.0, "r²SCAN+rVV10": 1.15, "optB88-vdW": 0.97, "RPBE": 1.0}}, {"step": "1/2 Hf(s) + Si* → 1/2 HfSi2(s)", "times": "2", "values": "as above"}, {"step": "3/4 HfSi2(s) → 1/4 Hf3Si2(s) + Si*", "times": "4/3", "reaction_energy_eV": {"rev-vdW-DF2": 0.41, "r²SCAN+rVV10": 0.43, "optB88-vdW": 0.4, "RPBE": 0.39}}]}, "by_thermodynamics": {"about": "Each reactant's most favourable overall reaction by itself or with the film, whatever its rate, among the calculated solids and this network's gases, by rev-vdW-DF2's free energy at 300 °C.", "Hf(N(CH3)2)4": {"reaction": "22 HfSi(s) + Hf(N(CH3)2)4(g) → 11 HfSi2(s) + 8 HfC(s) + 4 HfN(s) + 12 H2(g)", "electronic energy, and free energy at 200, 300 and 400 °C with each gas at 1 bar, in eV": {"rev-vdW-DF2": [-8.68, -17.32, -18.51, -19.75], "r²SCAN+rVV10": [-7.65, -16.3, -17.49, -18.73], "optB88-vdW": [-9.53, -18.18, -19.36, -20.61], "RPBE": [-3.01, -11.66, -12.85, -14.09]}, "agreement": "The functionals agree on the sign at 300 °C, where they differ by up to 6.51 eV, or 38% of its mean size."}, "SiHCl3": {"reaction": "5/2 HfSi(s) + SiHCl3(g) → 7/4 HfSi2(s) + 3/4 HfCl4(g) + 1/2 H2(g)", "electronic energy, and free energy at 200, 300 and 400 °C with each gas at 1 bar, in eV": {"rev-vdW-DF2": [-0.91, -1.11, -1.15, -1.18], "r²SCAN+rVV10": [-0.71, -0.92, -0.95, -0.99], "optB88-vdW": [-0.93, -1.14, -1.17, -1.21], "RPBE": [-0.88, -1.08, -1.11, -1.15]}, "agreement": "The functionals agree on the sign at 300 °C, where they differ by up to 0.22 eV, or 20% of its mean size."}, "H2": "none"}, "decomposition_in_the_gas": {"method": "Single points in Gaussian bases in our DFT code, on PBE0-D3(BJ) structures, for the single steps that a search with the learned potential OrbMol-v2 found likeliest. Saddles have transition-state theory's rates, and bonds that break without one a ceiling, from rejoining at every collision. The rates are for 10 Pa of the vapour in 100 Pa of N2, and are forward ones alone, so less is lost where the products rejoin. Surfaces, chains and routes of several steps aren't counted, and can be far faster. Against 5 measured rates of silanes' and aluminium alkyls' eliminations at high pressure, the rates were off by a mean factor of 18.1 in ωB97M-V, 19.8 in PBE0-D3(BJ) and 86.0 in r²SCAN-D4. As free-energy barriers, in ωB97M-V, 8 differences between them of over 0.2 eV (0.68 on average) were 29% off, and 100% had the right sign. So ωB97M-V missed our pass mark (tenfold, with differences under 50% off and 85% right in sign). No transition metal's rate was checked, nor the slowing at low pressure. These rates aren't in the simulation.", "Hf(N(CH3)2)4": {"fastest_at_400_°C": "Hf(N(CH3)2)4 → HfH(N(CH3)2)3 + CH3NCH2", "log10 of the calculated channels' forward rate per second at 200, 300 and 400 °C": {"ωB97M-V": [-6.4, -2.9, -0.3], "PBE0-D3(BJ)": [-7.8, -3.7, -0.5], "r²SCAN-D4": [-6.8, -3.3, -0.6], "ωB97M(2)": [-6.7, -3.2, -0.6]}}, "SiHCl3": {"fastest_at_400_°C": "SiHCl3 → SiCl2 + HCl", "log10 of the calculated channels' forward rate per second at 200, 300 and 400 °C": {"ωB97M-V": [-18.0, -12.5, -8.6], "PBE0-D3(BJ)": [-16.2, -11.0, -7.4], "r²SCAN-D4": [-15.6, -10.5, -7.0], "ωB97M(2)": [-18.8, -13.1, -9.2], "CCSD(T)": [-18.4, -12.8, -8.9]}}, "H2": {"fastest_at_400_°C": "H2 → 2 H", "log10 of a ceiling on the calculated channels' forward rate per second at 200, 300 and 400 °C": {"ωB97M-V": [-39.8, -31.6, -25.8], "PBE0-D3(BJ)": [-38.0, -30.1, -24.5], "r²SCAN-D4": [-39.4, -31.3, -25.6], "ωB97M(2)": [-39.8, -31.6, -25.8], "CCSD(T)": [-40.2, -31.9, -26.1]}}}}, "simulated_growth": {"about": "Simulated every 25 °C. Growth is the metal's atoms a nm² in the last cycle, and counts from 0.15. It's unlimited, as in chemical vapour deposition, if it's over 30 or if a dose of the precursor by itself still deposits over a quarter as much after 200 to 1,900 s of it, on the shared steps, which lack any traps or routes that this cycle's add. That deposit may then still be changing, by tenfold or more. What one reactant deposits otherwise is named at about that share, and etching is a net loss of the metal. Such rates assume an endless supply of gas. Self-limited growth needn't be saturated, since the cycle may clear the residues that stop a reactant by itself. A window is where growth is self-limited, the metal's share of the deposit is within 9 at.% of the film's, the precursor doesn't go on depositing with its residues, and no foreign solid is named. One is named only if it's favoured at the end of every dose (in unlimited growth, of the precursor's), among the elements and the incomplete set of compounds, nearly all binary, that were calculated. The face also has to hold over one atom a nm² of each of its foreign elements, even if only in whole ligands, so a solid may be favoured within a window too. Of several, the one that gains most for each of its atoms is named, though another may be more stable. All four functionals put every checked deposition from a halide, a carbonyl or RuO4 too far uphill, by about half of its enthalpy's mean size, so a lack of growth, or etching, may be false even where they agree.", "doubt": "At 550 to 650 °C in rev-vdW-DF2 the deposit's ratio of Si to Hf is over an eighth off 1, so some or all of it is another silicide or the metal, though it counts as HfSi. Any metal from the precursor by itself grows at this compound face's rates, though it would soon cover the face, so such growth may be false. The precursor's carbon has no sink in the model's main runs, so any that stays shuts the face, and limits the growth by assumption. A lack of deposition by the precursor alone, or a window's upper end, is therefore no sign that it's stable. In the other limit, if its carbon can also become graphite with no barrier, which may be too easy, the precursor alone first goes on depositing at 250 °C in rev-vdW-DF2. Only bare C atoms and chains become graphite, so any other fragments can jam the face, and delay that by over 100 K. Growth counts as self-limited at 425 to 650 °C in optB88-vdW, though it's unlimited at a lower temperature. Only thresholds tell the two apart, so it may still rise in step with the dose. Near or below the simulated amounts of N*, DFT's layers rebuild the face or react, so their saturation is unsure, and a real face may go on reacting.", "rev-vdW-DF2": {"outcomes": {"50 to 225 °C": "no growth of HfSi, with solid C favoured", "250 to 275 °C": "no growth of HfSi, with solid HfN favoured; the precursor by itself deposits more if its residues can form HfC", "300 to 325 °C": "no growth of HfSi, with solid HfN favoured", "350 °C": "self-limited growth, with solid HfN favoured; the precursor by itself deposits more if its residues can form HfC", "375 to 475 °C": "self-limited growth, with solid HfN favoured", "500 to 525 °C": "self-limited growth, with solid HfN favoured; a dose converts or removes nearly all of the main solid within reach, so the amounts may depend on that assumed depth", "550 to 575 °C": "self-limited growth", "600 to 625 °C": "self-limited growth; a dose converts or removes nearly all of the main solid within reach, so the amounts may depend on that assumed depth", "650 °C": "self-limited growth"}, "°C": [100, 150, 200, 250, 300, 350, 400], "Hf in a cycle": [0, 0, 0.013, 0.0062, 0, 0.34, 1.4], "Si in a cycle": [0, 0, 0.024, 0.0062, 0, 0.33, 1.4], "Hf from the precursor alone, with no sink for its carbon": [0, 0, 0, 0.14, 0.027, 0.02, 0.011], "the same if its residues can form solids": [0, 0, 0, 0.2, 0.12, 0.23, 0.027], "Hf from the precursor alone, if its residues can form solids, and its carbon graphite, with no barrier": [0, 0, 0, 0.21, 3.3, 24, 200], "still_changing_in_the_last_cycle": "100, 225 to 250 and 325 to 350 °C", "earlier_cycles_that_did_grow_where_the_last_doesn't,_if_ten_or_more": {"250 °C": 31, "275 °C": 17, "300 °C": 20, "325 °C": 35}, "C left in broken ligands by its first dose": [1.4, 1.1, 3.7, 4.4, 6.0, 6.6, 6.6], "at_325_°C_where_the_cycles_give_no_growth": {"left_on_each_nm2": {"N*": 16, "Cl*": 3.7}, "most_limiting_step": "Hf(CH3NCH2)(N(CH3)2)* → Hf(N(CH3)2)* + CH3NCH2*, in the dose and purge of Hf(N(CH3)2)4. Its barrier on the bare face is 1.65 eV. Made ten times faster both ways, it raises the growth a few cycles later from 0.015 to 0.055, the most of 33 tried that pile up no residue. Over the last 20 of 200 more cycles the mean growth is 0.14 with that haste, and 0.014 without."}}, "r²SCAN+rVV10": {"outcomes": {"50 to 200 °C": "no growth of HfSi, with solid C favoured", "225 to 250 °C": "no growth of HfSi, with solid Si3N4 favoured", "275 to 300 °C": "no growth of HfSi, with solid Si3N4 favoured; a dose converts or removes nearly all of the main solid within reach, so the amounts may depend on that assumed depth", "325 to 375 °C": "no growth of HfSi, with solid Si3N4 favoured", "400 °C": "no growth of HfSi, with solid HfN favoured", "425 to 600 °C": "self-limited growth, with solid HfN favoured", "625 to 650 °C": "self-limited growth; a dose converts or removes nearly all of the main solid within reach, so the amounts may depend on that assumed depth"}, "°C": [100, 150, 200, 250, 300, 350, 400], "Hf in a cycle": [0, 0, 0, 0, 0.061, 0, 0.016], "Si in a cycle": [0, 0, 0, 0, 0.063, 0, 0.016], "Hf from the precursor alone, with no sink for its carbon": [0, 0, 0, 0, 0.03, 0.022, 0.021], "the same if its residues can form solids": [0, 0, 0, 0, 0.03, 0.1, 0.044], "Hf from the precursor alone, if its residues can form solids, and its carbon graphite, with no barrier": [0, 0, 0, 0, 0.031, 0.53, 4.4], "still_changing_in_the_last_cycle": "175, 300 to 325 and 425 °C", "earlier_cycles_that_did_grow_where_the_last_doesn't,_if_ten_or_more": {"325 °C": 39, "350 °C": 22, "375 °C": 18, "400 °C": 25}, "C left in broken ligands by its first dose": [0.93, 0.89, 0.3, 2.3, 4.3, 4.9, 6.3], "at_400_°C_where_the_cycles_give_no_growth": {"left_on_each_nm2": {"N*": 16, "Cl*": 2.8, "Si*": 0.74}, "most_limiting_step": "Hf(CH3NCH2)(N(CH3)2)* → Hf(N(CH3)2)* + CH3NCH2*, in the dose and purge of Hf(N(CH3)2)4. Its barrier on the bare face is 1.91 eV. Made ten times faster both ways, it raises the growth a few cycles later from 0.016 to 0.052, the most of 38 tried that pile up no residue. Over the last 20 of 200 more cycles the mean growth is 0.1 with that haste, and 0.015 without."}}, "optB88-vdW": {"outcomes": {"50 to 175 °C": "no growth of HfSi, with solid C favoured", "200 to 225 °C": "no growth of HfSi, with solid HfC favoured", "250 °C": "no growth of HfSi, with solid HfN favoured", "275 to 350 °C": "no growth of HfSi, with solid HfN favoured; the precursor by itself deposits more if its residues can form HfC", "375 °C": "unlimited growth, with solid HfN favoured; the precursor by itself deposits more if its residues can form HfC", "400 °C": "unlimited growth, with solid HfC favoured; the precursor by itself deposits more if its residues can form HfC", "425 °C": "self-limited growth, with solid HfN favoured; a dose converts or removes nearly all of the main solid within reach, so the amounts may depend on that assumed depth; the precursor by itself deposits more if its residues can form HfC", "450 °C": "self-limited growth, with solid HfN favoured; the precursor by itself deposits more if its residues can form HfC", "475 to 500 °C": "self-limited growth, with solid HfN favoured; a dose converts or removes nearly all of the main solid within reach, so the amounts may depend on that assumed depth; the precursor by itself deposits more if its residues can form HfC", "525 °C": "self-limited growth, with solid HfN favoured; the precursor by itself deposits more if its residues can form HfC", "550 °C": "self-limited growth; the precursor by itself deposits more if its residues can form HfC", "575 to 650 °C": "self-limited growth; a dose converts or removes nearly all of the main solid within reach, so the amounts may depend on that assumed depth; the precursor by itself deposits more if its residues can form HfC"}, "°C": [100, 150, 200, 250, 300, 350, 400], "Hf in a cycle": [0, 0, 0.0058, 0.015, 0, 0.044, 1.0], "Si in a cycle": [0, 0, 0.0059, 0.015, 0, 0.042, 0.96], "Hf from the precursor alone, with no sink for its carbon": [0, 0, 0, 0.069, 0.2, 0.25, 0.29], "the same if its residues can form solids": [0, 0, 0, 0.082, 0.98, 0.87, 3.2], "Hf from the precursor alone, if its residues can form solids, and its carbon graphite, with no barrier": [0, 0, 0, 0.077, 0.79, 12, 100], "still_changing_in_the_last_cycle": "225 to 250 and 350 to 375 °C", "earlier_cycles_that_did_grow_where_the_last_doesn't,_if_ten_or_more": {"250 °C": 28, "275 °C": 17, "300 °C": 16, "325 °C": 22, "350 °C": 47}, "C left in broken ligands by its first dose": [0.33, 0.28, 3.1, 4.3, 5.6, 6.5, 6.6], "at_350_°C_where_the_cycles_give_no_growth": {"left_on_each_nm2": {"N*": 16, "Cl*": 3.7}, "most_limiting_step": "Hf(CH3NCH2)(N(CH3)2)* → Hf(N(CH3)2)* + CH3NCH2*, in the dose and purge of Hf(N(CH3)2)4. Its barrier on the bare face is 1.68 eV. Made ten times faster both ways, it raises the growth a few cycles later from 0.043 to 0.18, the most of 34 tried that pile up no residue. Over the last 20 of 200 more cycles the mean growth is 0.35 with that haste, and 0.036 without."}}, "RPBE": {"outcomes": {"50 to 250 °C": "no growth of HfSi", "275 to 300 °C": "no growth of HfSi; a dose converts or removes nearly all of the main solid within reach, so the amounts may depend on that assumed depth", "325 to 650 °C": "no growth of HfSi"}, "°C": [100, 150, 200, 250, 300, 350, 400], "Hf in a cycle": [0, 0, 0, 0, 0, 0, 0], "Si in a cycle": [0.023, 0.01, 0.036, 0.0076, 0, 0, 0], "Hf from the precursor alone, with no sink for its carbon": [0, 0, 0, 0, 0, 0, 0], "Hf from the precursor alone, if its residues can form solids, and its carbon graphite, with no barrier": [0, 0, 0, 0, 0, 0, 0], "still_changing_in_the_last_cycle": "100 to 275 °C", "C left in broken ligands by its first dose": [0, 0, 0, 0, 0, 0, 0], "at_400_°C_where_the_cycles_give_no_growth": {"left_on_each_nm2": {"Si*": 3.7}}}, "rev-vdW-DF2, if every adsorbate crowds every other": {"50 to 225 °C": "no growth of HfSi, with solid C favoured", "250 °C": "self-limited growth, with solid C favoured", "275 °C": "self-limited growth, with solid HfN favoured; a dose converts or removes nearly all of the main solid within reach, so the amounts may depend on that assumed depth", "300 °C": "no growth of HfSi, with solid HfN favoured; the precursor by itself deposits more if its residues can form Hf3N4", "325 °C": "unlimited growth, off the film's composition, with solid HfN favoured; the precursor by itself deposits more if its residues can form Hf3N4", "350 to 500 °C": "unlimited growth, off the film's composition, with solid HfC favoured; the precursor by itself deposits more if its residues can form HfC", "525 to 550 °C": "unlimited growth, off the film's composition, with solid HfC favoured", "575 to 600 °C": "unlimited growth, off the film's composition, with solid HfC favoured; a dose converts or removes nearly all of the main solid within reach, so the amounts may depend on that assumed depth", "625 °C": "unlimited growth, with solid HfC favoured; a dose converts or removes nearly all of the main solid within reach, so the amounts may depend on that assumed depth", "650 °C": "unlimited growth, with solid HfC favoured; a dose converts or removes nearly all of the main solid within reach, so the amounts may depend on that assumed depth; the precursor by itself deposits more if its residues can form HfC"}, "rev-vdW-DF2, if a metal atom can join or leave the film with one halogen, as at a kink": {"50 to 225 °C": "no growth of HfSi, with solid C favoured", "250 to 275 °C": "no growth of HfSi, with solid HfN favoured; the precursor by itself deposits more if its residues can form HfC", "300 to 325 °C": "no growth of HfSi, with solid HfN favoured", "350 °C": "no growth of HfSi, with solid HfN favoured; the precursor by itself deposits more if its residues can form HfC", "375 to 450 °C": "etching, with solid HfN favoured", "475 to 650 °C": "etching; a dose converts or removes nearly all of the main solid within reach, so the amounts may depend on that assumed depth"}}, "one_simulated_cycle": {"about": "Cycle 100 of rev-vdW-DF2's simulation at 375 °C, on each nm². Only the largest amounts are given.", "doses": [{"dose": "Hf(N(CH3)2)4", "gases_given_off_less_taken_up": {"H2(g)": 3.7, "CH3NCH2(g)": 2.8, "Hf(N(CH3)2)4(g)": -0.91, "HCN(g)": 0.72}, "left_after_its_purge": {"N*": 14, "Cl*": 3.2, "C2*": 0.52}, "change_in_solids": {"HfSi(s)": -3.2, "Hf5Si4(s)": 0.7, "Hf3Si2(s)": 0.19}}, {"dose": "SiHCl3", "gases_given_off_less_taken_up": {"SiHCl3(g)": -12000, "SiCl2(g)": 12000, "HCl(g)": 12000, "H2(g)": 1.6, "SiCl4(g)": 0.51, "SiH2Cl2(g)": 0.043, "HCN(g)": 0.024}, "left_after_its_purge": {"N*": 14, "Cl*": 7.3, "C2*": 0.51}, "change_in_solids": {"HfSi(s)": 4.1, "Hf5Si4(s)": -0.69, "Hf3Si2(s)": -0.19}}, {"dose": "H2", "gases_given_off_less_taken_up": {"HCl(g)": 4.1, "H2(g)": -3.1, "C2H4(g)": 0.28, "CH4(g)": 0.14, "HCN(g)": 0.14, "C2H2(g)": 0.086}, "left_after_its_purge": {"N*": 14, "Cl*": 3.2}, "change_in_solids": {}}]}, "simulated_window_up_to_400_°C": {"rev-vdW-DF2": "none", "r²SCAN+rVV10": "none", "optB88-vdW": "none", "RPBE": "none", "agreement": "No functional has one.", "rev-vdW-DF2, if every adsorbate crowds every other": "none", "rev-vdW-DF2, if the steps whose tops weren't found have no barrier": "none", "rev-vdW-DF2, if a metal atom can join or leave the film with one halogen, as at a kink": "none", "self-limited growth, without the window's other conditions": {"rev-vdW-DF2": "350 to 400 °C", "r²SCAN+rVV10": "none", "optB88-vdW": "none", "RPBE": "none"}}}